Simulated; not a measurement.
{"formula": "Sr3Ti2O7", "space_group": "I4/mmm", "property": "relaxed structure and ground state", "method": {"name": "revPBE+D3", "program": "dft", "in_general": "The crystal is relaxed with density functional theory in a plane-wave PAW code, using revPBE+D3, with spin. That is revPBE, a GGA functional, with the D3(BJ) correction for dispersion forces. DFT starts from a learned potential's guess (PET-MAD or PET-OMat) where that lies near the starting structure, and from the starting structure too where the guess goes far. A few collinear magnetic orders are tried wherever a moment survives, and the relaxation keeps the starting symmetry unless such an order lowers it. All this is at 0 K, for perfectly ordered crystals, without zero-point energy, spin–orbit coupling or a Hubbard U."}, "values": {"volume_Å3_per_atom": 12.92, "density_g_per_cm3": 5.04, "formation_energy_eV_per_atom": -3.103, "band_gap_eV": 1.98, "least_direct_gap_eV": 2.23, "magnetic_order": "none"}, "structure": {"cell": {"a": 3.906, "c": 20.325}, "sites": [["Sr", "2a", 0, 0, 0], ["Sr", "4e", 0, 0, 0.1846], ["Ti", "4e", 0, 0, 0.4022], ["O", "2b", 0, 0, 0.5], ["O", "4e", 0, 0, 0.3056], ["O", "8g", 0, 0.5, 0.0962]], "relaxed_in": "revPBE+D3", "starting_structure": "a measured one from the Crystallography Open Database", "before_relaxation": {"space_group": "I4/mmm", "cell": {"a": 3.899, "c": 20.4}, "sites": [["Sr", "2a", 0, 0, 0], ["Sr", "4e", 0, 0, 0.185], ["Ti", "4e", 0, 0, 0.405], ["O", "2b", 0, 0, 0.5], ["O", "4e", 0, 0, 0.31], ["O", "8g", 0, 0.5, 0.095]]}}, "measured": ["Measured at an unlisted temperature: a = 3.899 Å and c = 20.400 Å (Roczniki Chemii 33, 239, 1959; COD 1530317). The relaxed volume is the same. In the measured cell, the relaxed fractional coordinates put every atom within 0.09 Å of its measured place."], "notes_on_the_results": {"notes": ["Relaxed Sr₃Ti₂O₇: space group I4/mmm, 12 atoms in the primitive cell, 12.92 Å³ per atom, 5.04 g/cm³", "Neighbours: Sr1 has 12 O at 2.76 Å [SrO₁₂ cuboctahedron]. Sr2 has 9 O (1 at 2.46, 4 at 2.65 and 4 at 2.77 Å). Ti has 6 O (4 at 1.95, 1 at 1.96 and 1 at 1.99 Å) [TiO₆ octahedron]. O1 has 2 Ti at 1.99 Å (180° apart) and 4 Sr at 2.76 Å. O2 has 1 Ti at 1.96 Å and 5 Sr (1 at 2.46 and 4 at 2.77 Å). O3 has 2 Ti at 1.95 Å (178° apart) and 4 Sr (2 at 2.65 and 2 at 2.76 Å). The shortest Sr–Ti distance is 3.28 Å, Sr–Sr 3.75 Å and Ti–Ti 3.91 Å.", "Formation energy: −3.103 eV per atom, from fcc Sr (space group Fm-3m), ω-Ti (space group P6/mmm; revPBE+D3 puts this form 19 meV per atom lower than hcp Ti) and O₂ molecules.", "Magnetism: no moments survive from a start with parallel spins.", "Band gap (revPBE+D3): 1.98 eV, indirect, from the zone-boundary point k = (0.5, 0.5, 0) to Γ. The least direct gap is 2.23 eV, at Γ. Here k is in the reciprocal axes of the conventional cell."]}, "run_times": {"this_calculation": ["revPBE+D3 single point, 2 runs (12 atoms): 6 s (64 k-points, spin-polarised) and 7 s (256 k-points) on 4 vCPUs (AMD EPYC).", "revPBE+D3 relaxation (12 atoms, 64 k-points, 5 steps): 7 s on 4 vCPUs (AMD EPYC).", "revPBE+D3 single point with band energies, 2 runs (12 atoms, 64 k-points): 5 s (bands at 20 k-points) and 7 s (bands at 56 k-points) on 4 vCPUs.", "s-dftd3, D3 dispersion energies at several volumes (12 atoms): 1 s on 4 vCPUs (AMD EPYC).", "Together these used 2.2 vCPU-minutes."]}}